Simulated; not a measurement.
{"formula": "Ba2CuSnS5", "space_group": "Cmc2_1", "property": "orbital make-up of the electronic states", "method": {"name": "r²SCAN+rVV10, with Löwdin's projections of the states", "program": "our DFT code", "known_error": "In our tests on 61 crystals, our DFT code and VASP agreed within 0.05 eV on a centre and 1 point on a share nine times in ten, but another choice of orbitals often changes a share by 10 to 60% of itself, and typically moves a centre by 0.1 eV, or by 0.3 for an early metal's d and 0.7 for a metal's p."}, "notes": ["Our DFT code projects the states on free atoms' orbitals, made orthogonal by Löwdin's method, and our own script averages over energy, so counts and shares are approximate.", "A shell's centre is the mean energy of the middle 80% of its filled states, over all its element's atoms, and its marks are the means around their 10% and 90% points. Its count includes its share of the bonds, so a formally empty shell has one too.", "Energies are from the Fermi level, and states are counted down to −12 eV, or −17 for Ba 5p, Sn 5s, Sn 5p and S 3p. A shell may have gaps between its marks, so its centre is a mean and needn't be a level. Weight in a distant band can pull a mark far out, and the centre too.", "Densities of states are of both spins, and are converged to about 5%, except beside narrow peaks and in dips. Those at the Fermi level are averaged over about 0.1 eV, so beside a steep edge they take in its tail.", "The rest of the states lies in shells that aren't named, such as most elements' outer s, or in no orbital, as between the atoms. Most metals' empty p shells aren't projected on, so their neighbours' counts and shares take in part of that weight.", "The empty d shell of Ba is projected on for the shares, and not for the counts.", "The d shell of Ba is wide enough to take in part of the neighbours' states, so its weight at the Fermi level can be too high.", "These states are calculated without spin–orbit coupling, which would split Ba 5p and Sn 5p."], "caution": "The crystal's structure or ground state is in some doubt; see the notes after the results.", "values": {"filled_shells": {"Ba 5p": {"electrons_per_atom": 6.0, "centre_eV": -12.12, "lower_mark_eV": -13.1, "upper_mark_eV": -11.0}, "Cu 3d": {"electrons_per_atom": 9.5, "centre_eV": -2.35, "lower_mark_eV": -3.7, "upper_mark_eV": -0.6}, "Sn 5s": {"electrons_per_atom": 1.2, "centre_eV": -8.01, "lower_mark_eV": -13.7, "upper_mark_eV": -5.5}, "Sn 5p": {"electrons_per_atom": 2.0, "centre_eV": null, "lower_mark_eV": null, "upper_mark_eV": -2.6}, "S 3p": {"electrons_per_atom": 5.0, "centre_eV": -2.23, "lower_mark_eV": -4.7, "upper_mark_eV": -0.7}}, "states_at_the_fermi_level_per_eV_per_atom": 0.31, "mean_states_per_eV_per_atom_in_ranges_from_the_fermi_level": {"−1.5 to 0 eV": 0.87, "−0.3 to 0 eV": 0.54, "0 to 0.3 eV": 0.24, "0 to 1.5 eV": 0.12}, "shares_at_the_fermi_level_percent": {"S 3p": 65, "Cu 3d": 28, "Ba 5d": 3, "the rest": 3}, "states_at_the_fermi_level_per_eV_per_atom_of_its_element": {"Ba 5d": 0.042, "Cu 3d": 0.78, "Sn 5s": 0.006, "Sn 5p": 0.005, "S 3p": 0.36}}, "structure": {"cell": {"a": 4.007, "b": 18.145, "c": 12.4}, "sites": [["Ba", "4a", 0, 0.1166, 0], ["Ba", "4a", 0, 0.1254, 0.3849], ["Cu", "4a", 0, 0.4352, 0.2726], ["Sn", "4a", 0, 0.2116, 0.6799], ["S", "4a", 0, 0.0701, 0.6878], ["S", "4a", 0, 0.2895, 0.0418], ["S", "4a", 0, 0.3035, 0.322], ["S", "4a", 0, 0.3473, 0.6913], ["S", "4a", 0, 0.501, 0.4247]], "relaxed_in": "r²SCAN+rVV10", "starting_structure": "a calculated one from the Alexandria database"}, "ground_state": {"method": "r²SCAN+rVV10", "program": "our DFT code", "energy_above_hull_meV_per_atom": 86, "magnetic_order": "antiferromagnetic"}, "notes_on_the_results": {"notes": ["Part of Sn 5p lies far down, among the s bands, which pull its lower mark down to −13.1 eV, and can pull its centre too, which comes out at −6.22 eV, so neither is given as a value.", "Within 1.5 eV of the Fermi level the density of states, per eV and atom and averaged over about 0.1 eV, is highest (1.47) at −1.35 eV. It stays above half of that from −2.83 to −0.88 eV, which reaches beyond those 1.5 eV. Within 1.5 eV of the Fermi level it is lowest (0.001) at +0.70 eV.", "The remaining notes are on the crystal's structure and ground state.", "DFT often gives a metal weak moments that the real one lacks, so this one's may not be real."]}, "run_times": {"this_property": ["Our DFT code, r²SCAN+rVV10 single point with density of states, 2 runs (18 atoms, 243 k-points, 1,734-point k-mesh for the density of states, spin-polarised): 11 to 12 min each on 16 vCPUs (AMD EPYC).", "Of these, the runs added for the analysis of the shells (methods run: r²SCAN+rVV10) used 3.3 vCPU-hours.", "Of these, the runs added for the analysis of the Fermi level (methods run: r²SCAN+rVV10) used 2.9 vCPU-hours.", "A calculation may also rest on runs that weren't added for it."]}}